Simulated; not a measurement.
{"what": "Decomposition of RuF5 in the gas", "formula": "RuF5", "about": "The first step by which one uncharged molecule falls into two, in the gas, which competes with atomic layer deposition. Routes of several steps, chains of radicals, reactions between molecules and those on surfaces weren't searched, and any of them can be far faster. The molecule is a precursor, a co-reactant or a possible by-product of a cycle that deposits a conductor, and may never have been made. Formulas show which atoms are joined, and no multiple bonds.", "method": {"program": "The DFT code, in Gaussian basis sets, with all electrons and scalar relativity (X2C), but for the values that are marked as in plane waves.", "search": "The learned potential OrbMol-v2 searched each species' shapes, conformers and spins. It also ranked the breaking of every bond outside a ring, and the usual eliminations, in which an atom or group moves through a ring of up to six to another that then leaves. It sought the saddles of up to six with low products. DFT followed the loss of each ligand from a metal, and what the potential found likeliest of the rest. Retro-ene steps, those that break two bonds of a ring, and most within one alkyl group weren't searched.", "structures": "The lowest few forms of each low spin, and the saddles, were relaxed in PBE0-D3(BJ), which also gave the harmonic vibrations. That used x2c-TZVPPall on C and H, and the energies' basis on other atoms.", "energies": "Single points on those structures, each with a search for lower electronic states, in x2c-TZVPPall (quadruple zeta from K on) with added diffuse functions, and with no counterpoise correction. Open shells are unrestricted, and so is a singlet where that lowers it. Each species has the spin that is lowest in ωB97M-V, which is the main method, and a saddle has the molecule's. ωB97M(2) is a double hybrid, which can fail badly for a partly filled d shell.", "CCSD(T)": "On restricted Hartree–Fock orbitals, in x2c-TZVPPall, plus MP2's change on going to x2c-QZVPPall with added diffuse functions. Hf to Hg instead have cc-pwCVTZ-PP and cc-pwCVQZ-PP, with core potentials. The valence is correlated, with any shells just under it. It isn't extrapolated to a complete basis.", "plane_waves": "Four functionals that are used on metals' surfaces are shown for comparison, and enter no rate. They are PAW single points on the same structures and spins, with 10 Å or more between periodic images, and cutoffs centred on 510 or 570 eV. RPBE has no dispersion, and optB88-vdW is close kin to rev-vdW-DF2, so their agreement shows little.", "thermal_terms": "An ideal gas of rigid rotors with unscaled harmonic vibrations, in one conformer. The entropy of modes under about 100 cm⁻¹ is damped by Grimme's formula. All the methods share these terms, and the spin–orbit shift.", "charges_and_bond_orders": "Intrinsic charges come from the DFT code's own form of intrinsic atomic orbitals, and bond orders are Wiberg–Mayer indices in similar orbitals.", "rates": "A channel with a saddle has transition-state theory's rate, with no tunnelling. One without is a rough ceiling, as no path was calculated: the equilibrium constant, times the rate at which its products would rejoin at every collision of hard spheres 5 Å across. That ceiling and kT/h cap every channel. A barrier to rejoining, a change of spin or the need to line up can make the real rate lower by powers of ten. Each is then slowed to 100 Pa of N2 by Lindemann and Hinshelwood's formula, with strong collisions and harmonic states. They're forward rates alone, and an error of 10 kJ/mol changes one 8-fold at 300 °C. The shared entropies' error can be tenfold too, and isn't in the spread."}, "check_against_measurements": "On 30 measured transition metals' bond enthalpies (nearly all to F, Cl or methyl, and none of them to Zr or Hf), ωB97M-V is off by a mean of 18 kJ/mol (4.8%), and passes the marks that were set beforehand. On 19 measured enthalpies of splitting dimers (halides of Li, Na, K, Al, Ga, In, Sn and Fe, and Al2Me6), ωB97M-V is off by a mean of 5 kJ/mol (3.1%), and passes the marks that were set beforehand. Its cases on iron's chlorides hadn't all given a value. Those had too few cases like this molecule's fastest channel to check it. Against 5 measured rates of silanes' and aluminium alkyls' eliminations at high pressure, the rates were off by a mean factor of 18.1 in ωB97M-V, 19.8 in PBE0-D3(BJ) and 86.0 in r²SCAN-D4. As free-energy barriers, in ωB97M-V, 8 differences between them of over 0.2 eV (0.68 on average) were 29% off, and 100% had the right sign. So ωB97M-V missed our pass mark (tenfold, with differences under 50% off and 85% right in sign). No transition metal's rate was checked, nor the slowing at low pressure.", "searched": {"starts_of_the_molecule": 42, "channels_ranked_by_the_learned_potential": 2, "saddles_sought": 0, "saddles_that_it_found": 0}, "doubts": ["These are the rates of the route through single RuF5 alone, and neither the vapour's rate nor a ceiling on it: at 300 °C it's mostly oligomers, which may decompose far faster by themselves.", "Some of these results are doubtful; see the notes after them."], "channels": [{"reaction": "RuF5 → RuF4 + F", "how": "a ligand leaves the metal", "products_less_the_molecule": {"enthalpy_at_298_K_kJ_per_mol": {"ωB97M-V": 243.8, "PBE0-D3(BJ)": 248.7, "r²SCAN-D4": 296.4, "ωB97M(2)": 257.2, "CCSD(T)": 232.3}, "agreement": "They agree on its sign, and span 64 kJ/mol, or 26% of ωB97M-V's.", "the_same_in_plane_waves": {"rev-vdW-DF2": 335.3, "r²SCAN+rVV10": 302.5, "optB88-vdW": 328.4, "RPBE": 288.4}, "spin–orbit_shift_within_those_kJ_per_mol (self-consistent two-component PBE0's)": -2.2, "PBE0-D3(BJ)_entropy_at_298_K_and_1_bar_J_per_mol_K": 142}, "ceiling_on_the_forward_rate_at_300_°C": {"log10_per_s_in_100_Pa_of_N2": {"ωB97M-V": -5.8, "PBE0-D3(BJ)": -6.1, "r²SCAN-D4": -10.0, "ωB97M(2)": -6.8, "CCSD(T)": -4.9}, "in_ωB97M-V": {"at_high_pressure": {"log10_per_s": -4.9, "Arrhenius_energy_kJ_per_mol": 241, "log10_of_the_prefactor_per_s": 17.0}, "log10_of_the_share_of_10_Pa_of_this_reactant_that_this_step_alone_would_split_at_equilibrium": -5.4}}}], "oligomers": {"Ru2F10 → 2 RuF5": {"enthalpy_at_298_K_kJ_per_mol": {"ωB97M-V": 193.2, "PBE0-D3(BJ)": 175.0, "r²SCAN-D4": 196.0, "ωB97M(2)": 201.8}, "the_same_in_plane_waves": {"rev-vdW-DF2": 171.6, "r²SCAN+rVV10": 204.0, "optB88-vdW": 178.1, "RPBE": 111.1}, "spin–orbit_shift_within_those_kJ_per_mol (self-consistent two-component PBE0's)": -0.2}, "Ru3F15 → 3 RuF5": {"enthalpy_at_298_K_kJ_per_mol": {"ωB97M-V": 327.4, "PBE0-D3(BJ)": 297.1, "r²SCAN-D4": 327.5, "ωB97M(2)": 339.8}, "agreement": "They agree on its sign, and span 43 kJ/mol, or 13% of ωB97M-V's.", "the_same_in_plane_waves": {"rev-vdW-DF2": 283.5, "r²SCAN+rVV10": 340.6, "optB88-vdW": 298.3, "RPBE": 174.9}, "spin–orbit_shift_within_those_kJ_per_mol (self-consistent two-component PBE0's)": -0.3, "PBE0-D3(BJ)_entropy_at_298_K_and_1_bar_J_per_mol_K": 397}, "log10_of_the_share_of_formula_units_that_are_single_in_10_Pa": {"100 °C": {"ωB97M-V": -6.2, "PBE0-D3(BJ)": -4.8, "r²SCAN-D4": -6.3, "ωB97M(2)": -6.7}, "200 °C": {"ωB97M-V": -3.1, "PBE0-D3(BJ)": -2.1, "r²SCAN-D4": -3.3, "ωB97M(2)": -3.6}, "300 °C": {"ωB97M-V": -1.3, "PBE0-D3(BJ)": -0.5, "r²SCAN-D4": -1.4, "ωB97M(2)": -1.7}, "400 °C": {"ωB97M-V": -0.1, "PBE0-D3(BJ)": 0.0, "r²SCAN-D4": -0.2, "ωB97M(2)": -0.3}}}, "these_channels_together": {"conditions": "10 Pa of the vapour in 100 Pa of N2. In ωB97M-V at 300 °C the fastest is RuF5 → RuF4 + F, which has only a ceiling. The vapour is then mostly oligomers, whose own channels weren't calculated, so this is only the route through the few single molecules, and not the vapour's rate.", "fastest_of_them_at_300_°C": "the same in every method", "log10_of_the_ceiling_on_the_forward_rate_by_way_of_single_molecules_per_s": {"100 °C": {"ωB97M-V": -23.0, "PBE0-D3(BJ)": -22.4, "r²SCAN-D4": -30.4, "ωB97M(2)": -25.4, "CCSD(T)": -21.5}, "200 °C": {"ωB97M-V": -13.2, "PBE0-D3(BJ)": -12.6, "r²SCAN-D4": -18.8, "ωB97M(2)": -15.0, "CCSD(T)": -12.0}, "300 °C": {"ωB97M-V": -7.0, "PBE0-D3(BJ)": -6.6, "r²SCAN-D4": -11.4, "ωB97M(2)": -8.5, "CCSD(T)": -6.2}, "400 °C": {"ωB97M-V": -3.1, "PBE0-D3(BJ)": -3.2, "r²SCAN-D4": -6.5, "ωB97M(2)": -4.1, "CCSD(T)": -2.4}}, "spread_across_methods_in_powers_of_ten": {"100 °C": 8.9, "200 °C": 6.8, "300 °C": 5.2, "400 °C": 4.1}, "°C_at_which_the_ceiling_on_the_forward_rate_by_way_of_single_molecules_reaches_0.01_per_s": {"ωB97M-V": 445, "PBE0-D3(BJ)": 455, "r²SCAN-D4": 590, "ωB97M(2)": 480, "CCSD(T)": 420}, "°C_at_which_RuF5 → RuF4 + F_alone_would_split_1%_of_10_Pa_of_its_reactant_at_equilibrium": {"ωB97M-V": 560, "PBE0-D3(BJ)": 575, "r²SCAN-D4": 740, "ωB97M(2)": 605, "CCSD(T)": 520}}, "species": [{"species": "RuF5", "spin_in_ωB97M-V": "quartet", "spins_relaxed_in_DFT": ["doublet", "quartet"], "other_low_spins'_electronic_energies_over_it_kJ_per_mol": {"broken-symmetry doublet": {"ωB97M-V": 58.3, "PBE0-D3(BJ)": 58.3, "r²SCAN-D4": 60.0, "ωB97M(2)": 58.5}}, "in_PBE0-D3(BJ)": {"ligands": [{"ligand": "F", "count": 4, "distances_Å": {"Ru–F": [1.827]}, "summed_bond_order": 0.72, "intrinsic_charge_e": -0.45}, {"ligand": "F", "count": 1, "distances_Å": {"Ru–F": [1.783]}, "summed_bond_order": 0.88, "intrinsic_charge_e": -0.34}], "centre's_charge_e": {"intrinsic": 2.14, "Bader": 2.51}, "dipole_moment_D": 0.65, "highest_filled_level_eV": -10.56, "orbital_gap_eV": 4.54, "zero_point_energy_kJ_per_mol": 30.4, "entropy_at_298_K_J_per_mol_K": 356, "atoms_Å": "Ru 0.000 0.000 0.000; F 0.011 1.291 -1.292; F -1.394 0.607 0.932; F 1.310 0.918 0.883; F 0.372 -1.458 1.036; F -0.923 -1.087 -1.142"}}, {"species": "Ru2F10", "spin_in_ωB97M-V": "broken-symmetry singlet", "spins_relaxed_in_DFT": ["singlet", "triplet", "septet"], "other_low_spins'_electronic_energies_over_it_kJ_per_mol": {"septet": {"ωB97M-V": 0.3, "PBE0-D3(BJ)": 0.5, "r²SCAN-D4": 0.8, "ωB97M(2)": 0.2}}, "in_PBE0-D3(BJ)": {"ligands": [{"ligand": "F", "count": 4, "distances_Å": {"Ru–F": [1.794]}, "summed_bond_order": 0.83, "intrinsic_charge_e": -0.37}, {"ligand": "F", "count": 4, "distances_Å": {"Ru–F": [1.822]}, "summed_bond_order": 0.74, "intrinsic_charge_e": -0.43}, {"ligand": "F, bridging", "count": 2, "distances_Å": {"Ru–F": [2.015, 2.015]}, "summed_bond_order": 0.64, "intrinsic_charge_e": -0.52}], "distances_from_the_first_centre_to_the_others_Å": [3.19], "first_centre's_charge_e": {"intrinsic": 2.13, "Bader": 2.54}, "atoms_Å": "Ru 0.000 0.000 0.000; F 0.808 -0.445 1.539; F -0.785 -1.638 -0.137; F 0.837 1.618 -0.045; F -0.615 0.359 -1.885; F -1.463 0.707 0.761; Ru 0.869 -0.347 -3.050; F 1.654 1.291 -2.913; F 0.062 0.098 -4.589; F 0.033 -1.965 -3.004; F 1.484 -0.706 -1.165; F 2.333 -1.054 -3.810"}}, {"species": "Ru3F15", "spin_in_ωB97M-V": "broken-symmetry quartet", "spins_relaxed_in_DFT": ["quartet", "decet"], "other_low_spins'_electronic_energies_over_it_kJ_per_mol": {"decet": {"ωB97M-V": 2.3, "PBE0-D3(BJ)": 2.4, "r²SCAN-D4": 3.7, "ωB97M(2)": 2.6}}, "in_PBE0-D3(BJ)": {"ligands": [{"ligand": "F", "count": 6, "distances_Å": {"Ru–F": [1.821]}, "summed_bond_order": 0.74, "intrinsic_charge_e": -0.43}, {"ligand": "F", "count": 6, "distances_Å": {"Ru–F": [1.793]}, "summed_bond_order": 0.83, "intrinsic_charge_e": -0.37}, {"ligand": "F, bridging", "count": 3, "distances_Å": {"Ru–F": [1.999, 2.001]}, "summed_bond_order": 0.63, "intrinsic_charge_e": -0.53}], "distances_from_the_first_centre_to_the_others_Å": [3.773, 3.772], "first_centre's_charge_e": {"intrinsic": 2.14, "Bader": 2.56}, "atoms_Å": "Ru 0.000 0.000 0.000; F -0.442 -1.762 0.121; F 1.708 -0.373 -0.396; F 0.325 1.792 0.089; F -0.517 0.095 -1.714; F 0.440 -0.090 1.948; Ru 0.307 0.989 3.628; F 1.716 0.100 4.291; F 1.378 2.236 2.845; F 0.076 1.996 5.093; F -0.864 -0.274 4.220; F -1.236 1.930 2.764; Ru -2.917 1.679 1.702; F -3.757 2.828 2.794; F -3.315 0.257 2.769; F -2.321 3.020 0.624; F -4.353 1.396 0.666; F -1.873 0.395 0.578"}}, {"species": "RuF4", "spin_in_ωB97M-V": "quintet", "spins_relaxed_in_DFT": ["singlet", "triplet", "quintet"], "other_low_spins'_electronic_energies_over_it_kJ_per_mol": {"triplet": {"ωB97M-V": 44.4, "PBE0-D3(BJ)": 62.2, "r²SCAN-D4": 68.3, "ωB97M(2)": 46.6}, "singlet": {"ωB97M-V": 39.6, "PBE0-D3(BJ)": 74.9, "r²SCAN-D4": 96.7, "ωB97M(2)": 38.8}}, "in_PBE0-D3(BJ)": {"ligands": [{"ligand": "F", "count": 4, "distances_Å": {"Ru–F": [1.836]}, "summed_bond_order": 0.72, "intrinsic_charge_e": -0.49}], "centre's_charge_e": {"intrinsic": 1.95, "Bader": 2.22}, "atoms_Å": "Ru 0.000 0.000 0.000; F 1.728 0.527 -0.330; F -1.610 -0.698 0.541; F 0.125 -1.275 -1.315; F -0.243 1.445 1.106"}}, {"species": "F", "spin_in_ωB97M-V": "doublet"}], "relaxed_again_in_plane_waves": {"method": "From the same search, relaxed in rev-vdW-DF2 with the spin held, and with vibrations by finite differences. Its entropy is harmonic, at 1 bar, with softer modes raised to 50 cm⁻¹.", "species": [{"species": "RuF5", "in_rev-vdW-DF2": {"spin": "quartet", "entropy_at_298_K_J_per_mol_K": 363, "wavenumbers_cm⁻¹_(imaginary_as_negative)": "112 148 149 223 254 254 258 604 649 686 687 709"}, "other_low_spins'_electronic_energies_over_it_kJ_per_mol": {"doublet": {"rev-vdW-DF2": 45.5, "r²SCAN+rVV10": 59.4, "optB88-vdW": 44.6, "RPBE": 46.0}}}, {"species": "Ru2F10", "in_rev-vdW-DF2": {"spin": "singlet", "entropy_at_298_K_J_per_mol_K": 509, "wavenumbers_cm⁻¹_(imaginary_as_negative)": "61 85 106 130 138 144 186 195 224 227 230 233 243 247 253 256 280 286 377 423 450 453 628 630 686 686 688 703 704 708"}, "other_low_spins'_electronic_energies_over_it_kJ_per_mol": {"septet": {"rev-vdW-DF2": 1.8, "r²SCAN+rVV10": 0.6, "optB88-vdW": 1.7, "RPBE": 1.9}, "triplet": {"rev-vdW-DF2": 47.0, "r²SCAN+rVV10": 62.2, "optB88-vdW": 46.1, "RPBE": 48.0}}}, {"species": "Ru3F15", "in_rev-vdW-DF2": {"spin": "quartet", "entropy_at_298_K_J_per_mol_K": 704}, "other_low_spins'_electronic_energies_over_it_kJ_per_mol": {"decet": {"rev-vdW-DF2": 4.4, "r²SCAN+rVV10": 2.7, "optB88-vdW": 4.1, "RPBE": 3.2}}}]}, "notes_on_the_results": {"doubts": ["The splitting of Ru2F10 or Ru3F15 isn't counted as decomposition. In ωB97M-V, under 0.1% of the formula units in 10 Pa are single RuF5 at 100 °C, and 73.6% at 400 °C. The total lacks their reactions with each other, and the oligomers' own channels.", "CCSD(T)'s energy to split Ru2F10 isn't given, as its restricted orbitals can't hold opposed spins.", "In ωB97M-V, Ru2F10 is a mixture of spins (⟨S²⟩ is 3.02, against 0.00 for a pure singlet), and its energy isn't corrected for that.", "In ωB97M-V the septet of Ru2F10 is only 0 kJ/mol higher, which is too little to be sure of its spin.", "In ωB97M-V, Ru3F15 is a mixture of spins (⟨S²⟩ is 6.77, against 3.75 for a pure quartet), and its energy isn't corrected for that.", "In ωB97M-V the decet of Ru3F15 is only 2 kJ/mol higher, which is too little to be sure of its spin."]}, "run_times": ["search over shapes, conformers and spins, with the learned potential OrbMol-v2, 4 runs (5 to 18 atoms): 34 to 214 s each on 4 vCPUs (AMD EPYC).", "rev-vdW-DF2 relaxations and vibrations in plane waves, in the DFT code, 2 runs (6 to 12 atoms): 3,536 to 4,241 s each on 8 vCPUs (AMD EPYC).", "single points in four functionals in plane waves, in the DFT code, 11 runs (1 to 12 atoms): 52 to 510 s each on 8 vCPUs (AMD EPYC, Intel Xeon).", "rev-vdW-DF2 relaxations and vibrations in plane waves, in the DFT code (18 atoms): 5,043 s on 16 vCPUs (AMD EPYC).", "single points in four functionals in plane waves, in the DFT code, 4 runs (18 atoms): 105 to 246 s each on 16 vCPUs (AMD EPYC).", "PBE0-D3(BJ) relaxations and vibrations, in the DFT code, 3 runs (1 to 6 atoms): 5 to 3,674 s each on 4 vCPUs (AMD EPYC).", "single points in four functionals, with PBE0's charges and bond orders, in the DFT code, 6 runs (1 to 6 atoms): 7 to 271 s each on 4 vCPUs (AMD EPYC).", "survey of the ways to fall apart, with the learned potential OrbMol-v2 (6 atoms): 32 s on 4 vCPUs (AMD EPYC).", "PBE0 single points without and with spin–orbit coupling, in the DFT code, 3 runs (2 to 6 atoms): 4 to 37 s each on 4 vCPUs (AMD EPYC).", "CCSD(T) in a triple-zeta basis, and MP2 in a quadruple-zeta one, in the DFT code, 2 runs (5 to 6 atoms): 124 to 351 s each on 8 vCPUs (AMD EPYC).", "PBE0-D3(BJ) relaxations and vibrations, in the DFT code, 2 runs (12 to 18 atoms): 3,178 to 7,186 s each on 16 vCPUs (AMD EPYC).", "single points in four functionals, with PBE0's charges and bond orders, in the DFT code, 2 runs (12 atoms): 174 to 728 s each on 8 vCPUs (AMD EPYC).", "PBE0 single points without and with spin–orbit coupling, in the DFT code (12 atoms): 296 s on 8 vCPUs (AMD EPYC).", "CCSD(T) in a triple-zeta basis, and MP2 in a quadruple-zeta one, in the DFT code (12 atoms): 319 s on one H200.", "CCSD(T), not tried on CPUs once it had given no value on a GPU: 2 s on 4 vCPUs (Intel Xeon).", "single points in four functionals, with PBE0's charges and bond orders, in the DFT code, 2 runs (18 atoms): 256 to 727 s each on 16 vCPUs (AMD EPYC).", "PBE0 single points without and with spin–orbit coupling, in the DFT code (18 atoms): 553 s on 16 vCPUs (AMD EPYC).", "CCSD(T) in a triple-zeta basis, and MP2 in a quadruple-zeta one, in the DFT code (1 atoms): 4 s on 4 vCPUs (AMD EPYC)."]}